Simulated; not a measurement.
{"formula": "ScCrRu4Ga2", "space_group": "P4/mmm", "property": "orbital make-up of the electronic states", "method": {"name": "r²SCAN, with Löwdin's projections of the states", "program": "our DFT code", "known_error": "In our tests on 61 crystals, our DFT code and VASP agreed within 0.05 eV on a centre and 1 point on a share nine times in ten, but another choice of orbitals often changes a share by 10 to 60% of itself, and typically moves a centre by 0.1 eV, or by 0.3 for an early metal's d and 0.7 for a metal's p."}, "notes": ["Our DFT code projects the states on free atoms' orbitals, made orthogonal by Löwdin's method, and our own script averages over energy, so counts and shares are approximate.", "A shell's centre is the mean energy of the middle 80% of its filled states, over all its element's atoms, and its marks are the means around their 10% and 90% points. Its count includes its share of the bonds, so a formally empty shell has one too.", "Energies are from the Fermi level, and states are counted down to −12 eV, or −17 for Sc 3d, Cr 3d, Ga 4s and Ga 4p. A shell may have gaps between its marks, so its centre is a mean and needn't be a level. Weight in a distant band can pull a mark far out, and the centre too.", "Densities of states are of both spins, and are converged to about 5%, except beside narrow peaks and in dips. Those at the Fermi level are averaged over about 0.1 eV, so beside a steep edge they take in its tail.", "The rest of the states lies in shells that aren't named, such as most elements' outer s, or in no orbital, as between the atoms. Most metals' empty p shells aren't projected on, so their neighbours' counts and shares take in part of that weight.", "The d shell of Sc is wide enough to take in part of the neighbours' states, so its weight in the filled states and at the Fermi level can be too high.", "The remaining notes are on the crystal's structure and ground state.", "r²SCAN puts the magnetic metals Cr, Fe and Co too low in energy beside many of their compounds, so one that has been made can seem unstable, most of all where that element is among its competing phases."], "values": {"filled_shells": {"Sc 3d": {"electrons_per_atom": 1.9, "centre_eV": -2.17, "lower_mark_eV": -5.3, "upper_mark_eV": -0.5}, "Cr 3d": {"electrons_per_atom": 4.8, "centre_eV": -2.65, "lower_mark_eV": -4.4, "upper_mark_eV": -1.0}, "Ru 4d": {"electrons_per_atom": 7.4, "centre_eV": -2.22, "lower_mark_eV": -4.4, "upper_mark_eV": -0.5}, "Ga 4s": {"electrons_per_atom": 1.1, "centre_eV": -7.12, "lower_mark_eV": -8.4, "upper_mark_eV": -2.0}, "Ga 4p": {"electrons_per_atom": 2.2, "centre_eV": -3.33, "lower_mark_eV": -5.2, "upper_mark_eV": -0.8}}, "states_at_the_fermi_level_per_eV_per_atom": 0.65, "mean_states_per_eV_per_atom_in_ranges_from_the_fermi_level": {"−1.5 to 0 eV": 1.17, "−0.3 to 0 eV": 0.89, "0 to 0.3 eV": 0.39, "0 to 1.5 eV": 0.79}, "shares_at_the_fermi_level_percent": {"Ru 4d": 70, "Cr 3d": 9, "Ga 4p": 8, "Sc 3d": 6, "Ga 4s": 2, "the rest": 5}, "states_at_the_fermi_level_per_eV_per_atom_of_its_element": {"Sc 3d": 0.33, "Cr 3d": 0.48, "Ru 4d": 0.91, "Ga 4s": 0.056, "Ga 4p": 0.2}}, "structure": {"cell": {"a": 4.259, "c": 6.141}, "sites": [["Sc", "1a", 0, 0, 0], ["Cr", "1d", 0.5, 0.5, 0.5], ["Ru", "4i", 0, 0.5, 0.2669], ["Ga", "1b", 0, 0, 0.5], ["Ga", "1c", 0.5, 0.5, 0]], "relaxed_in": "r²SCAN", "starting_structure": "a calculated one from the Open Quantum Materials Database"}, "ground_state": {"method": "r²SCAN", "program": "our DFT code", "energy_above_hull_meV_per_atom": 23, "magnetic_order": "none"}, "notes_on_the_results": {"notes": ["Within 1.5 eV of the Fermi level the density of states, per eV and atom and averaged over about 0.1 eV, is highest (1.68) at −1.25 eV. It stays above half of that from −2.18 to −0.08 eV, which reaches beyond those 1.5 eV. Within 1.5 eV of the Fermi level it is lowest (0.34) at +0.20 eV."]}, "run_times": {"this_property": ["Our DFT code, r²SCAN single point with density of states (8 atoms, 384 k-points, 2,816-point k-mesh for the density of states): 15 s on 16 vCPUs (AMD EPYC)."]}}